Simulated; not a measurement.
{"subject": "A step of wet etching: the Si–Si bond of SiH(SiH₃)₂–SiH₃, attacked in water by HF₂⁻, with 4 further water molecules", "context": "The cluster is a free molecule that stands for one site of silicon, with no lattice to hold it. The etchant is met in buffered and dilute HF. Clusters and etchants are crossed systematically, so this needn't be a workable etch, and one step's rate isn't a film's etch rate.", "cluster_smiles": "[SiH3][SiH:1]([SiH3])[SiH3:2]", "etchant_smiles": "[F-:3].F", "numbered_atoms": "1 is the centre, 2 leaves it, and 3 or an atom like it attacks. Protons on N, O, S and halogens are free to move, so the names are of the starting forms.", "total_charge": -1, "method": {"search": "A learned potential (OrbMol-v2), with a correction for the solvent that we fitted to DFT, searched at random for the complexes, intermediates and saddles, with protons passing directly or by way of the other molecules. It kept only paths on which the named etchant breaks the named bond, though a water may bind the centre too, and which leave the cluster's other bonds whole. So an attack by another of the molecules, on another bond or on a capping group may be faster. Most of that search ran on a quicker network that we taught to copy the potential, which then refined the lowest. All structures are closed shells, so no path by way of radicals, or of the solid's own electrons and holes, was searched.", "structures_and_vibrations": "B3LYP-D4 in PySCF, in a C-PCM continuum of water with SMD's radii (but at least 2 Å for metals), then converged the lowest candidates, followed each saddle downhill to both its ends by relaxations in short steps, and gave the vibrations, by differences of its forces. Its basis is def2-SVP on H to F, and def2-TZVP on heavier atoms without the main groups' f functions, with diffuse functions on N, chalcogens and halogens. Every structure, vibration and energy here is from DFT or beyond. ", "energies": "Final energies are single points by PySCF, in the def2-TZVPD basis with density fitting, in SMD's continuum of water at 25 °C, with SMD18's radii for Br and I and at least 2 Å for each metal. Elements past Kr have def2's scalar-relativistic core potentials, and there is no other relativity, no spin–orbit coupling and no counterpoise correction. The second continuum is C-PCM, with 1.2 times the van der Waals radii (1.32 Å for H, and at least 2.4 Å for metals) and no surface tensions. The values in a vacuum are on the same structures. There most ions with two or more negative charges don't bind their last electrons, which only the basis holds in. CCSD(T) is a composite estimate of its basis limit in a vacuum, with ωB97M-V's solvation energy added: Hartree–Fock in quadruple zeta, MP2's correlation extrapolated from triple and quadruple zeta (both by PySCF), and Psi4's DLPNO-CCSD(T) less its local MP2 in triple zeta, with its normal cut-offs, but for a tight one on pairs and looser ones on triples. The bases are jun-cc-pV(n+d)Z for H, B to F and Al to Cl, cc-pwCVnZ for the d block, and aug-cc-pwCVnZ less its highest diffuse shell for the heavier p block, with core potentials from Cu on. The d block's outer cores and the heavier p block's d shells are correlated, and other cores are frozen. On 14 small reactions of ours, the local approximation was 0.014 eV (0.6% of their mean size) from canonical CCSD(T) on average, and at most 0.04 eV (3%), and bound every complex a little too weakly.", "charges_and_bond_orders": "Charges, Wiberg's bond orders (both in intrinsic atomic orbitals) and frontier levels are ωB97M-V's in SMD. Atoms are numbered by their lines in that point's own structure, and angles are in degrees.", "free_energies": "A free energy adds to each method's energy the zero-point and thermal terms of a rigid rotor and harmonic oscillator, with Grimme's free-rotor entropy for soft modes, at 1 mol/L. Each state is the lowest arrangement that was found for it, with no symmetry number or entropy of conformers, so values are for one bond. Changes of conformer and of hydrogen bonds, the moves of protons away from an intermediate's centre or within the reactants' and products' complexes, and a metal's uptake of water are all taken to be fast.", "barriers_and_rates": "The barrier is the largest rise in free energy along the path, from the separate reactants, their complex, or any intermediate that is reached before that rise's top. B3LYP-D4, with estimated thermal terms, judges which minima off the path are so reached. But where such a minimum seemed deep enough to raise the barrier, and its way in lay within about 30 kJ/mol of that top, ωB97M-V at 25 °C settles it for all methods. Every method's barrier is along the path that is lowest by ωB97M-V, which needn't be its own lowest. Rates are Eyring's, with no tunnelling or recrossing. The continuum is that of pure water at 25 °C at every temperature, which is a rough stand-in for a hot or concentrated bath, and its own entropy is counted in the energy. Bringing molecules together costs a gas's entropy here, so a barrier from the separate reactants probably grows too fast with temperature, by roughly 15 kJ/mol in 100 K, and these rates give no reliable activation energy."}, "known_errors": "These calculations missed their check against measurements, in every method. On 31 measured rates of molecules in water, ωB97M-V's barriers are 13 kJ/mol (17%) off on average, which is over a hundredfold in rate. It orders 49 of 53 clearly different pairs of molecules' rates rightly, but its differences are about as far off as the measured ones are large. Against 19 etch rates of Si, Ge and their compounds, each taken as one site's barrier, it's 27 kJ/mol (30%) off, and orders only 16 of 21 clear pairs rightly, so it doesn't predict selectivities. Its 22 activation energies are 30 kJ/mol (51%) too low on average. No molecule tested an oxidation, fluoride's attack on Si, or any bond of Si or Ge but Si–O, and nothing tested HfO₂, ZrO₂, a low-k film or any III–V compound but AlN. For Si–Si and Si–H bonds, ωB97M-V's barriers are 4 kJ/mol (5%) off on average against five etch rates of silicon, in baths with no oxidant. In our own tests, three new searches in place of the one, with an earlier and less thorough way of following them up, moved 102 barriers by 4 kJ/mol (6%) on average, 13 of them by over 10, and by at most 26. Converging and vibrating the structures again in a triple-zeta basis on every atom moved 21 smaller cases' barriers by 1.2 kJ/mol (1.4%) on average, and by at most 4. The forces leave out the grid's response. Adding it, on a finer grid, moved 34 structures' free energies by 0.3 kJ/mol on average (0.4% of a typical barrier), and by at most 3.", "separate_reactants": {"about": "The zero of every level is the cluster alone at 1 mol/L, and the etchant together with its waters at 1 mol/L, each in the continuum. The etchant's waters are arranged as in a further search, for forms with fewer hydrogen bonds, whose softer vibrations lower the free energy. ", "cluster": {"centre": "Si2", "centre's_charge": -0.0, "centre's_neighbours": [{"atoms": "Si2–Si4", "group": "SiH₃, which leaves", "length_ang": 2.346, "bond_order": 1.0, "charge": 0.41}, {"atoms": "Si2–Si1", "group": "SiH₃", "length_ang": 2.346, "bond_order": 1.0, "charge": 0.41, "angle_from_the_leaving_atom": 110}, {"atoms": "Si2–Si3", "group": "SiH₃", "length_ang": 2.346, "bond_order": 1.0, "charge": 0.41, "angle_from_the_leaving_atom": 110}, {"atoms": "Si2–H8", "group": "H", "length_ang": 1.491, "bond_order": 0.96, "charge": -0.09, "angle_from_the_leaving_atom": 109}], "highest_filled_eV": -9.767, "lowest_empty_eV": 1.078}, "etchant_with_its_waters": {"molecules": "HF₂⁻ + 4 H₂O", "highest_filled_eV": -11.241, "imaginary_modes_counted_as_real_per_cm": ["29i", "7i"]}}, "mechanism": "associative: the centre takes a new group, and the bond breaks afterwards", "lowest_path_found": [{"point": "the reactants' complex", "molecules": "Si₄H₁₀ + HF₂⁻ + 4 H₂O", "free_energy_at_25_C_kJ_per_mol": {"ωB97M-V": 32.1, "PBE0-D3(BJ)": 31.2, "r²SCAN-D4": 28.6, "LC-ωPBE-D3(BJ)": 32.6, "ωB97M-V in C-PCM": 35.9}, "energy_without_thermal_terms_by_ωB97M-V_kJ_per_mol": -31.5, "centre": "Si2", "centre's_charge": -0.01, "centre's_neighbours": [{"atoms": "Si2–Si4", "group": "SiH₃, which leaves", "length_ang": 2.345, "bond_order": 1.0, "charge": 0.41}, {"atoms": "Si2–Si1", "group": "SiH₃", "length_ang": 2.344, "bond_order": 1.0, "charge": 0.41, "angle_from_the_leaving_atom": 110}, {"atoms": "Si2–Si3", "group": "SiH₃", "length_ang": 2.344, "bond_order": 1.0, "charge": 0.41, "angle_from_the_leaving_atom": 109}, {"atoms": "Si2–H14", "group": "H", "length_ang": 1.483, "bond_order": 0.96, "charge": -0.09, "angle_from_the_leaving_atom": 109}]}, {"point": "saddle 1", "what": "Between the two ends of its descents, Si2–F6 forms, H22 moves from O7 to F5 and H23 moves from F6 to O7.", "unstable_mode_per_cm": "124i", "that_mode_mostly_changes": ["Si2–F6", "F6–H23", "F5–H22", "O7–H22"], "free_energy_at_25_C_kJ_per_mol": {"ωB97M-V": 80.9, "PBE0-D3(BJ)": 78.0, "r²SCAN-D4": 74.3, "LC-ωPBE-D3(BJ)": 85.6, "ωB97M-V in C-PCM": 77.7}, "energy_without_thermal_terms_by_ωB97M-V_kJ_per_mol": 12.7, "centre": "Si2", "centre's_charge": 0.26, "centre's_neighbours": [{"atoms": "Si2–Si4", "group": "SiH₃, which leaves", "length_ang": 2.34, "bond_order": 0.98, "charge": 0.37}, {"atoms": "Si2–Si1", "group": "SiH₃", "length_ang": 2.437, "bond_order": 0.86, "charge": 0.22, "angle_from_the_leaving_atom": 93}, {"atoms": "Si2–Si3", "group": "SiH₃", "length_ang": 2.338, "bond_order": 0.98, "charge": 0.37, "angle_from_the_leaving_atom": 119}, {"atoms": "Si2–F6", "group": "F", "length_ang": 2.077, "bond_order": 0.18, "charge": -0.69, "hydrogen_bonds_accepted": 1, "angle_from_the_leaving_atom": 88}, {"atoms": "Si2–H14", "group": "H", "length_ang": 1.488, "bond_order": 0.92, "charge": -0.13, "angle_from_the_leaving_atom": 120}], "other_changing_bonds": [{"atoms": "F5–H22", "length_ang": 1.196, "bond_order": 0.36}, {"atoms": "F6–H23", "length_ang": 1.473, "bond_order": 0.18}, {"atoms": "O7–H22", "length_ang": 1.155, "bond_order": 0.47}, {"atoms": "O7–H23", "length_ang": 1.023, "bond_order": 0.66}]}, {"point": "intermediate 1", "what": "an adduct", "molecules": "Si₄H₁₀F⁻ + HF + 4 H₂O", "free_energy_at_25_C_kJ_per_mol": {"ωB97M-V": 72.4, "PBE0-D3(BJ)": 70.5, "r²SCAN-D4": 67.4, "LC-ωPBE-D3(BJ)": 79.0, "ωB97M-V in C-PCM": 67.6}, "energy_without_thermal_terms_by_ωB97M-V_kJ_per_mol": 5.7, "centre": "Si2", "centre's_charge": 0.33, "centre's_neighbours": [{"atoms": "Si2–Si4", "group": "SiH₃, which leaves", "length_ang": 2.342, "bond_order": 0.97, "charge": 0.35}, {"atoms": "Si2–Si1", "group": "SiH₃", "length_ang": 2.342, "bond_order": 0.97, "charge": 0.34, "angle_from_the_leaving_atom": 118}, {"atoms": "Si2–Si3", "group": "SiH₃", "length_ang": 2.469, "bond_order": 0.81, "charge": 0.19, "angle_from_the_leaving_atom": 91}, {"atoms": "Si2–F6", "group": "F", "length_ang": 1.94, "bond_order": 0.24, "charge": -0.68, "hydrogen_bonds_accepted": 1, "angle_from_the_leaving_atom": 91}, {"atoms": "Si2–H14", "group": "H", "length_ang": 1.491, "bond_order": 0.91, "charge": -0.14, "angle_from_the_leaving_atom": 121}]}, {"point": "saddle 2", "what": "Between the two ends of its descents, Si2–Si4 breaks, H21 moves from F6 to O7 and H22 moves from O7 to Si4.", "unstable_mode_per_cm": "1058i", "that_mode_mostly_changes": ["O7–H22", "Si4–H22"], "free_energy_at_25_C_kJ_per_mol": {"ωB97M-V": 128.6, "PBE0-D3(BJ)": 135.3, "r²SCAN-D4": 121.1, "LC-ωPBE-D3(BJ)": 143.7, "ωB97M-V in C-PCM": 126.4}, "energy_without_thermal_terms_by_ωB97M-V_kJ_per_mol": 67.6, "centre": "Si2", "centre's_charge": 0.7, "centre's_neighbours": [{"atoms": "Si2–Si4", "group": "SiH₃, which leaves", "length_ang": 3.425, "bond_order": 0.07, "charge": -0.06}, {"atoms": "Si2–Si1", "group": "SiH₃", "length_ang": 2.35, "bond_order": 0.97, "charge": 0.37, "angle_from_the_leaving_atom": 82}, {"atoms": "Si2–Si3", "group": "SiH₃", "length_ang": 2.351, "bond_order": 0.97, "charge": 0.36, "angle_from_the_leaving_atom": 81}, {"atoms": "Si2–F5", "group": "F", "length_ang": 1.663, "bond_order": 0.57, "charge": -0.61, "hydrogen_bonds_accepted": 0, "angle_from_the_leaving_atom": 165}, {"atoms": "Si2–H14", "group": "H", "length_ang": 1.489, "bond_order": 0.9, "charge": -0.15, "angle_from_the_leaving_atom": 63}], "other_changing_bonds": [{"atoms": "Si4–H22", "length_ang": 1.919, "bond_order": 0.46}, {"atoms": "F6–H21", "length_ang": 1.442, "bond_order": 0.2}, {"atoms": "O7–H21", "length_ang": 1.036, "bond_order": 0.64}, {"atoms": "O7–H22", "length_ang": 1.185, "bond_order": 0.45}]}, {"point": "the products' complex", "molecules": "Si₃H₇F₂⁻ + SiH₄ + 4 H₂O", "free_energy_at_25_C_kJ_per_mol": {"ωB97M-V": -44.6, "PBE0-D3(BJ)": -10.8, "r²SCAN-D4": -27.4, "LC-ωPBE-D3(BJ)": -23.0, "ωB97M-V in C-PCM": -42.5}, "energy_without_thermal_terms_by_ωB97M-V_kJ_per_mol": -107.6, "centre": "Si2", "centre's_charge": 0.78, "centre's_neighbours": [{"atoms": "Si2–Si4", "group": "SiH₄, which leaves", "length_ang": 4.104, "bond_order": 0, "charge": 0.58}, {"atoms": "Si2–Si1", "group": "SiH₃", "length_ang": 2.349, "bond_order": 0.96, "charge": 0.34}, {"atoms": "Si2–Si3", "group": "SiH₃", "length_ang": 2.352, "bond_order": 0.96, "charge": 0.34}, {"atoms": "Si2–F5", "group": "F", "length_ang": 1.792, "bond_order": 0.4, "charge": -0.64, "hydrogen_bonds_accepted": 1}, {"atoms": "Si2–F6", "group": "F", "length_ang": 1.856, "bond_order": 0.36, "charge": -0.65, "hydrogen_bonds_accepted": 1}, {"atoms": "Si2–H14", "group": "H", "length_ang": 1.484, "bond_order": 0.91, "charge": -0.17}]}], "barrier": {"at_25_C_kJ_per_mol": {"ωB97M-V": 128.6, "PBE0-D3(BJ)": 135.3, "r²SCAN-D4": 121.1, "LC-ωPBE-D3(BJ)": 143.7, "ωB97M-V in C-PCM": 126.4}, "range_over_the_methods_kJ_per_mol": 22.6, "that_range_as_percent_of_ωB97M-V's_barrier": 18, "by_ωB97M-V_it_runs": "from the separate reactants to saddle 2", "its_parts_by_ωB97M-V_kJ_per_mol": {"energy_in_a_vacuum": 25.1, "the_continuum": 42.4, "zero_point_energy": -1.4, "thermal_enthalpy": -3.8, "minus_T_times_entropy": 66.2}, "the_same_rise_by_the_structures'_B3LYP-D4_kJ_per_mol": 143.7}, "rates": [{"celsius": 25, "barrier_by_ωB97M-V_kJ_per_mol": 128.6, "log10_of_the_rate_per_second_with_1_mol_per_L_of_etchant": {"ωB97M-V": -9.7, "PBE0-D3(BJ)": -10.9, "r²SCAN-D4": -8.4, "LC-ωPBE-D3(BJ)": -12.4, "ωB97M-V in C-PCM": -9.3}, "log10_of_the_dilute_rate_constant_from_the_separate_reactants_by_ωB97M-V_L_per_mol_s": -9.7}, {"celsius": 80, "barrier_by_ωB97M-V_kJ_per_mol": 140.4, "log10_of_the_rate_per_second_with_1_mol_per_L_of_etchant": {"ωB97M-V": -7.9, "PBE0-D3(BJ)": -8.9, "r²SCAN-D4": -6.8, "LC-ωPBE-D3(BJ)": -10.1, "ωB97M-V in C-PCM": -7.6}}], "another_path": {"mechanism": "associative: the centre takes a new group, and the bond breaks afterwards", "points": ["the reactants' complex", "saddle 1", "intermediate 1", {"point": "held point 1", "what": "No lower saddle was found for this part, in which Si2–Si4 breaks. In its place this is the structure relaxed with Si2–Si4 held apart, from which DFT falls to the bonded side when it's let go.", "force_left_on_that_bond_eV_per_ang": 0.07, "free_energy_at_25_C_kJ_per_mol": {"ωB97M-V": 129.5, "PBE0-D3(BJ)": 136.0, "r²SCAN-D4": 129.4, "LC-ωPBE-D3(BJ)": 150.8, "ωB97M-V in C-PCM": 122.6}, "energy_without_thermal_terms_by_ωB97M-V_kJ_per_mol": 69.3, "centre": "Si2", "centre's_charge": 0.72, "centre's_neighbours": [{"atoms": "Si2–Si4", "group": "SiH₃, which leaves", "length_ang": 4.218, "bond_order": 0, "charge": -0.26}, {"atoms": "Si2–Si1", "group": "SiH₃", "length_ang": 2.355, "bond_order": 0.97, "charge": 0.37, "angle_from_the_leaving_atom": 81}, {"atoms": "Si2–Si3", "group": "SiH₃", "length_ang": 2.355, "bond_order": 0.97, "charge": 0.37, "angle_from_the_leaving_atom": 87}, {"atoms": "Si2–F6", "group": "F", "length_ang": 1.657, "bond_order": 0.58, "charge": -0.6, "hydrogen_bonds_accepted": 0, "angle_from_the_leaving_atom": 162}, {"atoms": "Si2–H14", "group": "H", "length_ang": 1.486, "bond_order": 0.92, "charge": -0.14, "angle_from_the_leaving_atom": 57}], "other_imaginary_modes_counted_as_real_per_cm": ["24i"]}, {"point": "intermediate 2", "what": "an intermediate with the bond broken and a new group on the centre", "molecules": "Si₃H₇F + SiH₃⁻ + HF + 4 H₂O", "free_energy_at_25_C_kJ_per_mol": {"ωB97M-V": 116.7, "PBE0-D3(BJ)": 121.3, "r²SCAN-D4": 119.0, "LC-ωPBE-D3(BJ)": 137.7, "ωB97M-V in C-PCM": 111.1}, "energy_without_thermal_terms_by_ωB97M-V_kJ_per_mol": 54.3, "centre": "Si2", "centre's_charge": 0.66, "centre's_neighbours": [{"atoms": "Si2–Si4", "group": "SiH₃, which leaves", "length_ang": 3.536, "bond_order": 0.06, "charge": -0.2}, {"atoms": "Si2–Si1", "group": "SiH₃", "length_ang": 2.349, "bond_order": 0.97, "charge": 0.37, "angle_from_the_leaving_atom": 77}, {"atoms": "Si2–Si3", "group": "SiH₃", "length_ang": 2.349, "bond_order": 0.97, "charge": 0.38, "angle_from_the_leaving_atom": 87}, {"atoms": "Si2–F6", "group": "F", "length_ang": 1.683, "bond_order": 0.53, "charge": -0.6, "hydrogen_bonds_accepted": 1, "angle_from_the_leaving_atom": 165}, {"atoms": "Si2–H14", "group": "H", "length_ang": 1.478, "bond_order": 0.92, "charge": -0.14, "angle_from_the_leaving_atom": 65}]}, {"point": "saddle 3", "what": "Between the two ends of its descents, H22 moves from O7 to Si4 and H23 moves from F5 to O7.", "unstable_mode_per_cm": "882i", "that_mode_mostly_changes": ["Si4–H22", "O7–H22"], "free_energy_at_25_C_kJ_per_mol": {"ωB97M-V": 127.4, "PBE0-D3(BJ)": 128.8, "r²SCAN-D4": 121.6, "LC-ωPBE-D3(BJ)": 141.7, "ωB97M-V in C-PCM": 121.9}, "energy_without_thermal_terms_by_ωB97M-V_kJ_per_mol": 68.2, "centre": "Si2", "centre's_charge": 0.67, "centre's_neighbours": [{"atoms": "Si2–Si4", "group": "SiH₃, which leaves", "length_ang": 3.557, "bond_order": 0.05, "charge": -0.03}, {"atoms": "Si2–Si1", "group": "SiH₃", "length_ang": 2.353, "bond_order": 0.97, "charge": 0.37, "angle_from_the_leaving_atom": 77}, {"atoms": "Si2–Si3", "group": "SiH₃", "length_ang": 2.353, "bond_order": 0.97, "charge": 0.38, "angle_from_the_leaving_atom": 88}, {"atoms": "Si2–F6", "group": "F", "length_ang": 1.672, "bond_order": 0.55, "charge": -0.6, "hydrogen_bonds_accepted": 1, "angle_from_the_leaving_atom": 163}, {"atoms": "Si2–H14", "group": "H", "length_ang": 1.478, "bond_order": 0.92, "charge": -0.14, "angle_from_the_leaving_atom": 62}], "other_changing_bonds": [{"atoms": "Si4–H22", "length_ang": 1.932, "bond_order": 0.46}, {"atoms": "F5–H23", "length_ang": 1.345, "bond_order": 0.25}, {"atoms": "O7–H22", "length_ang": 1.163, "bond_order": 0.47}, {"atoms": "O7–H23", "length_ang": 1.068, "bond_order": 0.59}]}, "the products' complex"], "barrier_at_25_C_kJ_per_mol": {"ωB97M-V": 129.5, "PBE0-D3(BJ)": 136.0, "r²SCAN-D4": 129.4, "LC-ωPBE-D3(BJ)": 150.8, "ωB97M-V in C-PCM": 122.6}}, "net_reaction": {"about": "That bond's reaction with the neutral reagent, between separate molecules in the continuum with no explicit water, each at 1 mol/L but for water, which is pure. Against eight measured equilibria, ωB97M-V's net reactions are 28 kJ/mol (109%) too favourable for the four in which HF replaces a borate's OH, and 6 (47%) off on average for the rest. Against the NBS tables (Wagman et al., J. Phys. Chem. Ref. Data 11, Suppl. 2, 1982), ωB97M-V in SMD hydrates a lone HF 14 kJ/mol (43%) too weakly, and a water 4 kJ/mol (16%) too strongly, which by itself makes the side with HF too high.", "smiles": "F + [SiH3][SiH]([SiH3])[SiH3] >> F[SiH]([SiH3])[SiH3] + [SiH4]", "free_energy_at_25_C_kJ_per_mol": {"ωB97M-V": -92.4, "PBE0-D3(BJ)": -68.5, "r²SCAN-D4": -85.0, "LC-ωPBE-D3(BJ)": -76.4, "CCSD(T)": -84.6, "ωB97M-V in C-PCM": -93.7}, "energy_without_thermal_terms_by_ωB97M-V_kJ_per_mol": -83.6}, "starts_in_the_search": 8286, "series": ["Si–SiH₃, with H or SiH₃ on the centre, in which what changes is the number of SiH₃ groups on the centre", "SiH–SiH₃, with SiH₃ or GeH₃ on the centre, in which what changes is the number of GeH₃ groups on the centre", "MH with three M′H₃ groups, one of which leaves, in which what changes is the elements M and M′", "SiH–SiH₃, with SiH₃ or OSiH₃ on the centre, in which what changes is the number of OSiH₃ groups on the centre", "SiH(SiH₃)₂–SiH₃ with each etchant"], "structures_ang": {"the separate cluster": ["Si -0.854 -2.035 -0.219", "Si -0.554 0.232 0.304", "Si -0.176 1.452 -1.663", "Si 1.281 0.477 1.745", "H 0.366 -2.557 -0.890", "H -1.093 -2.835 1.012", "H -2.010 -2.222 -1.136", "H -1.780 0.748 0.977", "H 1.048 0.942 -2.337", "H 0.017 2.896 -1.365", "H -1.322 1.314 -2.602", "H 1.491 1.907 2.096", "H 1.077 -0.292 3.001", "H 2.510 -0.028 1.078"], "the reactants' complex": ["Si -2.261 -0.263 2.128", "Si -0.903 0.830 0.561", "Si -2.137 2.410 -0.656", "Si 0.863 1.914 1.658", "F 0.015 -0.375 -3.344", "F 0.436 -2.373 -2.295", "O 2.478 -1.313 -0.824", "O 1.521 -2.144 1.606", "O -0.647 -3.173 0.091", "O 1.971 1.122 -2.172", "H -1.467 -1.221 2.941", "H -3.358 -1.008 1.456", "H -2.870 0.736 3.047", "H -0.351 -0.168 -0.387", "H -2.688 3.445 0.258", "H -3.270 1.769 -1.375", "H -1.268 3.085 -1.658", "H 1.738 2.621 0.685", "H 0.325 2.914 2.618", "H 1.694 0.938 2.415", "H 0.191 -1.328 -2.854", "H 1.798 -1.784 -1.356", "H 2.392 -0.384 -1.132", "H 1.369 -1.412 2.220", "H 1.912 -1.730 0.796", "H 0.029 -2.823 0.710", "H 1.207 0.695 -2.619", "H 1.605 1.902 -1.730", "H -0.324 -2.884 -0.789"], "saddle 1": ["Si 3.923 -0.624 -0.054", "Si 1.963 0.542 -0.912", "Si 1.265 1.228 1.211", "Si 1.052 -1.408 -1.829", "F -2.886 2.280 0.550", "F 0.362 1.594 -1.714", "O -2.093 1.267 -1.417", "O -2.696 -1.295 -1.112", "O -2.465 0.631 2.561", "O -1.656 -1.680 1.362", "H 3.628 -1.839 0.773", "H 4.829 -1.123 -1.140", "H 4.812 0.213 0.818", "H 2.753 1.469 -1.765", "H 2.358 1.986 1.887", "H 0.046 2.076 1.269", "H 1.011 0.018 2.046", "H 0.560 -2.273 -0.719", "H -0.070 -1.221 -2.787", "H 2.107 -2.190 -2.537", "H -2.301 0.287 -1.341", "H -2.466 1.774 -0.449", "H -1.081 1.375 -1.517", "H -3.657 -1.398 -1.032", "H -2.336 -1.491 -0.206", "H -1.772 1.023 3.113", "H -2.611 1.286 1.829", "H -1.887 -0.836 1.831", "H -0.690 -1.671 1.283"], "intermediate 1": ["Si 0.372 0.855 -1.375", "Si 0.903 2.010 0.592", "Si 3.245 2.282 -0.142", "Si 1.607 0.775 2.453", "F -3.864 -0.652 0.016", "F -0.943 1.913 1.180", "O -0.680 -3.010 -1.642", "O -2.070 -0.377 1.514", "O -3.122 -1.921 -2.225", "O -0.260 -2.251 0.938", "H 1.319 -0.283 -1.555", "H 0.562 1.750 -2.554", "H -1.007 0.303 -1.473", "H 0.730 3.489 0.674", "H 4.028 3.219 0.734", "H 4.087 1.039 -0.180", "H 3.409 2.863 -1.518", "H 0.567 0.463 3.474", "H 2.146 -0.533 1.974", "H 2.728 1.455 3.164", "H -0.027 -2.593 -2.224", "H -1.546 -2.597 -1.893", "H -0.364 -2.518 -0.013", "H -1.642 0.520 1.384", "H -3.018 -0.515 0.712", "H -3.044 -1.250 -2.920", "H -3.409 -1.423 -1.423", "H -1.367 -1.058 1.303", "H 0.659 -1.955 1.024"], "saddle 2": ["Si -0.543 1.499 1.353", "Si 1.747 1.560 0.827", "Si 2.913 -0.263 -0.092", "Si 0.533 1.716 -2.372", "F 2.506 1.858 2.277", "F -0.344 -2.366 0.492", "O -0.595 -1.013 -1.560", "O -2.908 -2.265 0.949", "O 0.961 -1.214 2.447", "O -3.239 -0.712 -1.274", "H -1.227 2.673 0.748", "H -1.238 0.272 0.917", "H -0.679 1.620 2.832", "H 2.050 2.791 0.047", "H 3.809 -0.827 0.956", "H 3.779 0.212 -1.204", "H 2.048 -1.348 -0.603", "H 1.970 2.023 -2.711", "H 0.031 3.063 -1.919", "H -0.073 1.638 -3.757", "H -0.407 -1.537 -0.686", "H -0.064 0.043 -1.646", "H -1.581 -0.833 -1.543", "H -1.917 -2.326 0.847", "H -3.049 -1.801 1.787", "H 0.488 -1.675 1.704", "H 1.734 -1.765 2.631", "H -3.465 0.197 -1.023", "H -3.241 -1.223 -0.423"], "the products' complex": ["Si 2.631 2.042 -0.212", "Si 0.544 0.968 -0.305", "Si -1.080 1.696 -1.842", "Si 2.816 -2.376 0.400", "F 1.136 -0.333 -1.385", "F -0.079 2.291 0.839", "O -0.679 -2.318 -1.938", "O -1.697 -2.557 0.663", "O -3.338 -0.382 0.962", "O -2.083 1.560 2.427", "H 2.505 3.466 -0.638", "H 3.681 1.423 -1.069", "H 3.162 2.067 1.182", "H 0.181 -0.033 0.729", "H -0.954 3.162 -2.086", "H -1.013 1.026 -3.172", "H -2.460 1.479 -1.317", "H 3.029 -2.640 -1.042", "H 3.233 -0.995 0.739", "H 3.650 -3.326 1.184", "H -2.902 0.337 1.486", "H 0.005 -1.631 -1.803", "H -1.071 -2.433 -1.043", "H -0.889 -2.372 1.168", "H 1.396 -2.584 0.761", "H -2.649 2.334 2.571", "H -3.468 0.003 0.082", "H -2.267 -1.759 0.800", "H -1.342 1.885 1.861"], "held point 1": ["Si -0.088 -3.067 -0.671", "Si 2.056 -2.295 -1.267", "Si 2.211 -0.343 -2.575", "Si 1.312 0.256 2.008", "F -0.608 2.544 -1.451", "F 2.692 -3.497 -2.214", "O -0.432 0.298 -0.753", "O -1.852 3.663 0.668", "O -2.187 1.506 2.345", "O -2.820 -0.258 0.362", "H -0.529 -2.519 0.634", "H -1.083 -2.720 -1.717", "H -0.019 -4.551 -0.566", "H 2.956 -2.226 -0.087", "H 1.054 -0.225 -3.497", "H 2.314 0.876 -1.738", "H 3.450 -0.457 -3.395", "H 2.522 1.113 2.366", "H 1.771 -1.029 2.689", "H 0.413 0.742 3.154", "H -1.327 0.037 -0.396", "H 0.183 0.279 0.068", "H -0.516 1.496 -1.136", "H -1.276 4.352 1.032", "H -1.370 3.316 -0.119", "H -2.044 2.308 1.783", "H -1.289 1.232 2.612", "H -2.659 0.328 1.147", "H -2.837 -1.160 0.717"], "intermediate 2": ["Si -0.014 -2.546 -1.095", "Si 0.846 -1.135 0.574", "Si 3.146 -1.371 0.988", "Si 1.763 0.537 -2.404", "F -0.704 3.418 0.178", "F 0.088 -1.646 1.988", "O -1.135 1.936 -1.610", "O -1.267 2.318 2.570", "O -2.374 -0.140 2.080", "O -2.677 -0.028 -0.629", "H -1.126 -3.375 -0.554", "H -0.517 -1.789 -2.267", "H 1.062 -3.465 -1.552", "H 0.402 0.272 0.497", "H 3.758 -2.281 -0.014", "H 3.835 -0.056 0.925", "H 3.384 -1.949 2.342", "H 1.890 -0.509 -1.263", "H 3.176 1.086 -2.223", "H 2.098 -0.456 -3.513", "H -1.691 1.181 -1.261", "H -0.261 1.536 -1.927", "H -0.894 2.730 -0.647", "H -1.874 2.926 3.020", "H -1.070 2.747 1.705", "H -1.648 -0.766 2.241", "H -1.987 0.748 2.288", "H -3.614 0.155 -0.796", "H -2.594 -0.079 0.360"], "saddle 3": ["Si -0.224 -2.175 -1.692", "Si 0.891 -1.289 0.181", "Si 3.226 -1.579 0.170", "Si 1.336 1.254 -2.265", "F -0.633 3.200 1.191", "F 0.329 -2.180 1.480", "O -1.276 2.214 -0.915", "O -0.790 1.546 3.154", "O -2.069 -0.689 2.282", "O -2.723 0.049 -0.260", "H -1.312 -3.087 -1.246", "H -0.808 -1.119 -2.555", "H 0.742 -2.965 -2.501", "H 0.489 0.088 0.536", "H 3.668 -2.168 -1.120", "H 3.924 -0.284 0.374", "H 3.628 -2.504 1.267", "H 1.769 -0.086 -1.659", "H 2.645 1.997 -2.095", "H 1.437 0.862 -3.725", "H -1.804 1.392 -0.691", "H -0.304 1.876 -1.457", "H -0.987 2.652 0.015", "H -1.265 1.999 3.866", "H -0.735 2.212 2.404", "H -1.373 -1.364 2.216", "H -1.604 0.119 2.626", "H -3.668 0.263 -0.251", "H -2.512 -0.234 0.669"]}, "run_times": ["search by a learned potential (OrbMol-v2) plus a model of solvation (29 atoms): 574 s on 32 vCPUs (AMD EPYC).", "convergence of saddles, with the descents to their ends, by B3LYP-D4 in C-PCM water, in PySCF, 5 runs (29 atoms): 655 to 1,160 s each on 8 vCPUs (AMD EPYC, Intel Xeon).", "relaxation of the lowest candidates by B3LYP-D4 in C-PCM water, in PySCF, 4 runs (29 atoms): 418 to 513 s each on 8 vCPUs (AMD EPYC, Intel Xeon).", "vibrations by B3LYP-D4 in C-PCM water, in PySCF, 8 runs (29 atoms): 473 to 866 s each on 32 vCPUs (AMD EPYC, Intel Xeon).", "def2-TZVPD single points in PySCF, in four functionals in SMD water, and in ωB97M-V also in C-PCM and a vacuum, 15 runs (2 to 29 atoms): 11 to 1,921 s each on 4 vCPUs (AMD EPYC, Intel Xeon).", "search by a learned potential (OrbMol-v2) plus a model of solvation, 3 runs (11 to 15 atoms): 21 to 422 s each on 16 vCPUs (AMD EPYC).", "relaxation of the lowest candidates by B3LYP-D4 in C-PCM water, in PySCF, 5 runs (2 to 15 atoms): 12 to 178 s each on 4 vCPUs (AMD EPYC, Intel Xeon).", "vibrations by B3LYP-D4 in C-PCM water, in PySCF (14 atoms): 98 s on 16 vCPUs (AMD EPYC).", "vibrations by B3LYP-D4 in C-PCM water, in PySCF, 4 runs (2 to 15 atoms): 7 to 337 s each on 4 vCPUs (AMD EPYC).", "search by a learned potential (OrbMol-v2) plus a model of solvation, 2 runs (2 to 5 atoms): 11 to 16 s each on 4 vCPUs (AMD EPYC)."]}